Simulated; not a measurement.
{"formula": "Mg3Au", "space_group": "P6_3cm", "property": "optical response and colour of a metal", "method": {"name": "r²SCAN", "program": "dft", "known_error": "In our tests on 21 metals, its reflectance near 633 nm missed the measured one by 4 percentage points in the median, but by 19 to 28 in copper, TiN and AuAl₂, and in an earlier test by 38 in VN."}, "notes": ["The spectrum is that of independent particles, without local fields or spin–orbit coupling. The free electrons' damping isn't calculated, but taken as 0.1 eV. The transitions between bands are smeared by 0.1 eV, and their lifetimes, which would smooth peaks and dips, are left out.", "A reflectance is a flat surface's at normal incidence, and the colour is that of its mirror reflection in daylight. They and ε are means over polarisations. The film is free-standing and has that mean ε, and the sunlight is AM1.5G. The sphere is far smaller than the wavelength, and a value for a range is a mean over photon energy.", "r²SCAN puts the filled d bands of Au too high, so any transitions from them begin too low, in a true metal by some tenths of an eV.", "The lowest plasmon is taken as the first energy at which ε₁ rises through zero with an ε₂ under 2, or under 5 if that zero is sharp. The strongest peak of energy loss can lie far higher. Over 8 eV ε₁ often grazes zero, so the plasmon can be many eV wide, and another zero could have counted. Its energy hasn't been tested against measurement."], "values": {"unscreened_plasma_energy_of_free_electrons_eV": 5.42, "least_unscreened_plasma_energy_over_polarisations_eV": 4.65, "polarisation_of_plasmon_and_onset": "across c", "lowest_plasmon_eV": 9.9, "interband_onset_eV": null, "reflectance_percent": {"450 nm": 72, "550 nm": 71, "633 nm": 70, "650 nm": 70}, "permittivity_at_633_nm": {"ε1": -15, "ε2": 23}, "interband_ε2": {"0.5 eV": 53, "0.75 eV": 35, "1 eV": 31, "1.25 eV": 33, "1.5 eV": 37, "2 eV": 22, "3 eV": 8.9, "5 eV": 2.1}, "plasmonic_quality_−ε1/ε2_at_633_nm": 0.64, "colour_CIELAB": {"L*": 88, "a*": -2, "b*": -1, "C*": 2}, "sunlight_absorbed_by_an_opaque_piece_percent": 28, "daylight_through_a_10_nm_film_percent": 18, "width_of_hyperbolic_range_eV": 0.0, "absorption_of_a_small_sphere_in_water_um2_per_um3": {"400 to 700 nm": 13, "700 to 1350 nm": 3.6}, "mean_interband_ε2_from_800_to_2500_nm": 35}, "structure": {"cell": {"a": 8.054, "c": 8.493}, "sites": [["Mg", "2a", 0, 0, 0], ["Mg", "4b", "1/3", "2/3", 0.1143], ["Mg", "6c", 0.2821, 0, 0.2406], ["Mg", "6c", 0.3742, 0, 0.8972], ["Au", "6c", 0.3288, 0, 0.5688]], "relaxed_in": "r²SCAN", "starting_structure": "a calculated one from the Materials Project"}, "ground_state": {"method": "r²SCAN", "program": "dft", "energy_above_hull_meV_per_atom": 0, "magnetic_order": "none"}, "notes_on_the_results": {"notes": ["The DFT code found the electrons' ground state again for the spectrum, with its own PAW datasets, at the structure that an earlier build had relaxed. The spectrum's ε₁ includes, at each photon energy, the part from the empty bands above those that are summed, and from the atoms' cores where their datasets allow that.", "The free electrons' plasma energy is 5.42 eV (5.8 across c and 4.7 along c). The plasmon is given for light polarised across c, where the crystal conducts best. With the transitions between bands, the lowest plasmon lies at 9.90 eV, where that polarisation's ε₁ rises through zero and ε₂, with the free electrons' part, is 0.99.", "For light polarised across c, the ε₂ of the transitions between bands is already over 1 at 0.3 eV, the lowest energy that is looked at, so no onset is given. A clear window, in which it stays under 1 just above the plasmon, is looked for only where the plasmon lies under 5 eV.", "At 633 nm, depending on the polarisation, it reflects 68% across c and 72% along c, a contrast of 4 points.", "Between 0.5 and 5 eV, a small sphere of it in water absorbs with its most prominent peak at 4.92 eV, where its cross-section for each volume is 242 μm² per μm³ and ε is −3.3 + 2.1i. The sphere's plasmon needs ε₁ near −3.5 and a small ε₂.", "From 0.91 eV to 1.48 eV, ε₁ is negative for one polarisation and positive for another. But to count as hyperbolic it has to be larger in size than ε₂ in both, and no such range is 0.05 eV wide. Within that stretch it comes nearest at 1.20 eV, where ε is −19 + 29i across c and 14 + 40i along c."]}, "run_times": {"this_property": ["r²SCAN single point with independent-particle optics (24 atoms, 180 k-points, 140 empty bands, k·p interpolation between the k-points): 1.7 min on 16 vCPUs (Intel Xeon)."]}}